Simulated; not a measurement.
{"formula": "PbI2", "space_group": "R-3m", "property": "refractive index and optical absorption", "method": {"name": "r²SCAN with spin–orbit coupling, by independent particles, with the shift that would give HSE06's gap without the coupling, and without excitons, local fields or phonons", "program": "dft", "known_error": "In our tests it missed 15 measured gaps of compounds of Tl, Pb or Bi by 0.4 eV on average, mostly too low, and eight refractive indices were 4% too high."}, "notes": ["Each transition is smeared by 0.1 eV, which limits how well an onset is placed.", "Local fields would lower the index and the absorption most for light polarised perpendicular to its layers. In our tests on four layered semiconductors, that index less the one within the layers was 0.2 to 0.6 too high, so a large birefringence may be half the real one, and a small one many times too small or of the wrong sign.", "In our tests on five halides of Tl or Pb, HSE06's gap with the coupling was 0.4 to 1.0 eV narrower than the measured one.", "The remaining notes are on the crystal's structure and ground state.", "Without spin–orbit coupling, the gap in r²SCAN+rVV10 of a halide of Tl or Pb is typically about 10% too narrow.", "With spin–orbit coupling a gap in r²SCAN+rVV10 is usually too narrow, so it needn't be nearer the real one than the gap without."], "caution": "Some of these results are doubtful; see the notes after them.", "structure": {"cell": {"a": 4.56, "c": 42.418}, "sites": [["Pb", "3a", 0, 0, 0], ["Pb", "3b", 0, 0, 0.5], ["I", "6c", 0, 0, 0.1223], ["I", "6c", 0, 0, 0.289]], "relaxed_in": "r²SCAN+rVV10", "starting_structure": "a measured one from the Crystallography Open Database"}, "values": {"refractive_index_at_long_wavelengths": 2.57, "electronic_permittivity": 6.6, "refractive_index_at_589_nm": 2.99, "refractive_index_at_589_nm_by_polarisation": {"across c": 3.07, "along c": 2.81}, "birefringence_at_long_wavelengths": 0.086, "birefringence_at_589_nm": 0.26, "abbe_number": null, "onset_of_direct_absorption_at_1_per_μm_eV": 2.11, "onset_above_band_gap_eV": 0.05, "onset_of_direct_absorption_at_10_per_μm_eV": 2.69, "direct_absorption_at_589_nm_per_μm": 0.92, "efficiency_of_an_ideal_solar_cell_0.5_μm_thick_by_direct_absorption_percent": 19.6}, "measured": ["Measured on PbI2 (P-3m1): electronic permittivity 5.9 (along c, infrared reflectivity).", "Measured on PbI2 (2H, P-3m1): electronic permittivity 5.9 (along c).", "Measured on PbI2 (P-3m1): refractive index 2.7.", "Measured on PbI2 (P-3m1): refractive index 2.8 (at 589 nm, in the basal plane).", "Measured on PbI2 (P-3m1): refractive index 2.13 (at 589 nm, along c)."], "ground_state": {"method": "r²SCAN+rVV10", "program": "dft", "energy_above_hull_meV_per_atom": 0, "magnetic_order": "none"}, "notes_on_the_results": {"notes": ["Every transition is moved up by 0.30 eV, which without the coupling would make the least direct gap 2.94 eV, as in HSE06. The coupling narrows r²SCAN's least direct gap by 0.88 eV, to 1.76 eV, which the shift makes 2.06 eV. It narrows r²SCAN's band gap by 0.88 eV, and the same change turns the 2.94 eV in HSE06 into 2.06 eV.", "Some polarisation reaches 1 per μm at 2.09 eV, and at 2.44 eV all of them do, a spread of 0.36 eV. By axis, it is first reached at 2.09 eV across c and 2.44 eV along c.", "Up to 9 eV, the mean ε₂, smoothed by 0.1 eV, has peaks of 11 at 3.7 eV and 9.9 at 5.2 eV.", "Light of 589 nm lies above the direct gap, so the index there is the real part of a complex one, which we haven't tested and which can change fast with the wavelength. The mean index rises by 0.3861 from 656 to 486 nm, for an Abbe number of 5.2, which doesn't count, since the crystal absorbs at or near those wavelengths.", "Sunlight (AM1.5G) offers 13.2 mA/cm² above the band gap of 2.06 eV, of which a film 500 nm thick on a mirror, with no reflection at its front, absorbs 12.1. With only the radiative loss of a perfect absorber with that gap, a film's efficiency would be 19.6%.", "Without the coupling, by the same functional and shift, absorption would reach 1 per μm at 3.26 eV, which is 0.32 eV above its band gap of 2.94 eV; the spread between polarisations would be 0.38 eV; the index at 589 nm would be 2.65; the Abbe number would be 9.6; a film's efficiency would be 3.0%."]}, "run_times": {"this_property": ["r²SCAN single point, 2 runs (6 atoms): 6 s (49 k-points) and 7 s (169 k-points) on 4 vCPUs (AMD EPYC).", "r²SCAN single point with band energies, 2 runs (6 atoms, 49 k-points): 7 s (bands at 18 k-points) and 10 s (bands at 41 k-points) on 4 vCPUs (AMD EPYC).", "HSE06 single point with band energies (6 atoms, 49 k-points, bands at 3 k-points): 19 s on 16 vCPUs (AMD EPYC).", "r²SCAN+SOC single point with band energies (6 atoms, 49 k-points, with a search for the band edges over many further k-points): 11 s on 16 vCPUs (AMD EPYC).", "r²SCAN+SOC single point with independent-particle optics (6 atoms, 100 k-points, 6,400-point k-mesh for the optics, 182 bands): 7.3 min on 16 vCPUs (AMD EPYC).", "r²SCAN single point with independent-particle optics (6 atoms, 100 k-points, 6,400-point k-mesh for the optics, 91 bands): 50 s on 16 vCPUs (AMD EPYC).", "r²SCAN single point with independent-particle optics (6 atoms, 100 k-points, 91 bands, k·p interpolation between the k-points): 42 s on 4 vCPUs (AMD EPYC).", "Together these used 2.4 vCPU-hours."]}}